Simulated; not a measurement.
{"formula": "Cs3LiTh2S6", "space_group": "C2/m", "property": "relaxed structure and formation energy", "method": {"name": "r²SCAN+rVV10", "program": "our DFT code"}, "notes": ["A learned potential took the relaxation's first steps, and DFT finished it. No distortion of lower symmetry was looked for, except any that an order of spins or orbitals brings, so the crystal may be unstable against one.", "The values with spin–orbit coupling rest on a further run, with no atom moved. All the others leave it out. In our tests on ThN and ThTe, the coupling raised the formation energy by 0.01 eV per atom in our DFT code, but by 0.06 and 0.03 in VASP.", "The hull is built from a list of measured and predicted phases of these elements, in the same method. Most of those were relaxed by a learned potential and then loosely by DFT, which in a few left the potential's cell as it was.", "In our tests the cohesive energies of Th to Cm missed by up to 1 eV per atom.", "A label such as Cs1 counts that element's sites, in the structure's order.", "The formation energy is relative to bcc Cs, bcc Li, fcc Th and orthorhombic S₈.", "Our list of phases has no other structure of this formula, so none was compared.", "Thorium has no stable isotope, so this crystal is radioactive.", "The gap in r²SCAN+rVV10 is typically 20 to 30% too narrow, by our tests."], "values": {"formation_energy_eV_per_atom": -1.931, "energy_above_hull_meV_per_atom": 27, "cohesive_energy_eV_per_atom": 4.86, "band_gap_eV": 3.0, "gap_is_direct": false, "least_direct_gap_eV": 3.06, "density_g_per_cm3": 4.84, "volume_Å3_per_atom": 30.39, "magnetic_order": "none", "formation_energy_with_spin_orbit_eV_per_atom": -1.931, "band_gap_with_spin_orbit_eV": 2.97, "least_direct_gap_with_spin_orbit_eV": 3.03, "dimensions_of_bonding": 3, "is_polar": false, "nearest_neighbours_Å": {"Th–S": 2.8, "Li–S": 2.88, "Cs–S": 3.45}, "neighbours": {"Cs1": "6 S (2 at 3.45 and 4 at 3.52 Å)", "Cs2": "6 S (2 at 3.46, 2 at 3.48 and 2 at 3.50 Å)", "Li": "6 S (2 at 2.88 and 4 at 2.96 Å) [LiS₆ octahedron, angles 84 to 96°]", "Th": "6 S at 2.80 Å [ThS₆ octahedron, angles 83 to 95°]", "S1": "2 Th at 2.80 Å, 1 Li at 2.88 Å and 3 Cs (1 at 3.45 and 2 at 3.48 Å)", "S2": "2 Th at 2.80 Å, 1 Li at 2.96 Å and 3 Cs (1 at 3.46, 1 at 3.50 and 1 at 3.52 Å)"}, "shortest_distances_of_other_pairs_Å": {"Cs–Cs": 3.96}, "lowest_mixture_of_other_formulas": [{"formula": "Cs2Th2S5", "space_group": "Cmce", "share_of_atoms": 0.375, "formation_energy_eV_per_atom": -2.089, "structure_is_from": "Alexandria"}, {"formula": "Cs2Li2ThS4", "space_group": "C2/m", "share_of_atoms": 0.375, "formation_energy_eV_per_atom": -1.839, "structure_is_from": "Alexandria"}, {"formula": "Cs2ThS3", "space_group": "C2/m", "share_of_atoms": 0.25, "formation_energy_eV_per_atom": -1.94, "structure_is_by_analogy": true}], "energy_above_that_mixture_meV_per_atom": 27}, "structure": {"cell": {"a": 7.232, "b": 12.577, "c": 8.361, "beta": 106.46}, "sites": [["Cs", "2a", 0, 0, 0], ["Cs", "4g", 0, 0.3427, 0], ["Li", "2d", 0, 0.5, 0.5], ["Th", "4h", 0, 0.167, 0.5], ["S", "4i", 0.2164, 0, 0.6817], ["S", "8j", 0.2373, 0.3248, 0.6894]], "relaxed_in": "r²SCAN+rVV10", "before_relaxation": {"source": "a calculated one from the Alexandria database", "space_group": "C2/m", "cell": {"a": 7.33, "b": 12.743, "c": 8.4, "beta": 106.6}, "sites": [["Cs", "2a", 0, 0, 0], ["Cs", "4g", 0, 0.3421, 0], ["Li", "2d", 0, 0.5, 0.5], ["Th", "4h", 0, 0.1672, 0.5], ["S", "4i", 0.2121, 0, 0.68], ["S", "8j", 0.2384, 0.3231, 0.6872]]}}, "notes_on_the_results": {"notes": ["Through its 6 S, Li shares edges with 6 Th. Through its 6 S, Th shares edges with 3 Li and 3 Th. That count leaves out Cs.", "No moments survive from a start with parallel spins.", "The band gap is indirect, from a point near k = (0.08, 0.99, −0.33) to the zone-boundary point k = (0.5, 0.5, −0.5). The least direct gap lies at the zone-boundary point k = (0, 1, 0). Here k is in the reciprocal axes of the conventional cell."], "on_the_method": {"known_error": "On compounds with a large volume per atom in our tests, it missed measured formation enthalpies by 0.06 eV per atom and volumes by 1.7% on average. Its competing phases and elements may have used any of our builds. Put on one zero, their energies agreed within 0.13 meV per atom in nine of ten, but about one magnetic run in fifty ended in another state."}}, "run_times": {"relaxation_and_ground_state": ["The learned potential PET-MAD, first guess at the structure, which DFT may not use (12 atoms): 12 s on 4 vCPUs (AMD EPYC).", "Our DFT code, r²SCAN+rVV10 single point, 2 runs (12 atoms): 13 s (3×3×3 k-mesh) and 22 s (30 k-points, spin-polarised) on 4 vCPUs (Intel Xeon).", "Our DFT code, r²SCAN+rVV10 relaxation, 2 runs (12 atoms): 16 s (30 k-points, 6 steps) and 22 s (100 k-points, 2 steps) on 16 vCPUs (Intel Xeon).", "Our DFT code, r²SCAN+rVV10 single point with band energies, 3 runs (12 atoms, 30 k-points): from 13 s (bands at 78 k-points) to 13 s (bands at 51 k-points) on 16 vCPUs (Intel Xeon), summing to 39 s.", "Our DFT code, r²SCAN+rVV10 single point with band energies (12 atoms, 30 k-points, bands at 17 k-points): 21 s on 4 vCPUs (Intel Xeon).", "Our DFT code, r²SCAN+rVV10+SOC single point with band energies (12 atoms, 3×3×3 k-mesh, bands at 12 k-points): 23 s on 16 vCPUs (Intel Xeon).", "Together these used 31 vCPU-minutes."]}}